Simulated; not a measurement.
{"formula": "KNpO3", "space_group": "Pnma", "property": "magnetic ground state among collinear orders", "method": {"name": "r²SCAN", "program": "dft", "known_error": "On compounds of Ce, Yb and the actinides in our tests, it told rightly whether a magnet has a net moment or is an antiferromagnet in 29 of 41, and gave moments to 30 of 43 that have no magnetic order."}, "notes": ["The moments are spins alone, and a site's is that within a sphere whose radius is about 0.4 of its atom's shortest bond.", "A label such as O1 counts that element's sites, in the structure's order.", "The values with spin–orbit coupling rest on a further run, with no atom moved and the spins started along c. All the others leave it out. A small change in an actinide's spin doesn't show that the coupling matters little.", "A partly filled 5f shell has several states in r²SCAN, and a calculation can end in one that is up to 0.1 eV per atom above the lowest, with another gap and another ranking of the magnetic orders.", "The moments on neptunium are the spins alone, without the orbital moment, which opposes the spin and is usually as large or larger. The real moments on neptunium, and their order, may be quite different, or they may vanish.", "r²SCAN puts the filled 5f levels of neptunium too high and the empty ones too low, so the real gap may be much wider than r²SCAN's, as it was by 1.5 to 2 eV in our tests of three dioxides.", "With spin–orbit coupling a gap in r²SCAN is usually too narrow, so it needn't be nearer the real one than the gap without."], "caution": "Some of these results are doubtful; see the notes after them.", "values": {"magnetic_order": "ferromagnetic", "kind_of_order_is_decided_in_this_method": true, "net_moment_μB_per_formula_unit": 2.0, "magnetisation_T": 0.29, "site_moments_μB": {"Np": 1.74, "O1": -0.06, "O2": -0.08}, "with_spin_orbit": {"sizes_of_spin_moments_μB": {"Np": 1.61}, "net_spin_moment_μB_per_formula_unit": 1.87}, "without_it_on_the_same_k_points": {"sizes_of_spin_moments_μB": {"Np": 1.74}, "net_spin_moment_μB_per_formula_unit": 2.0}, "list_of_orders": [{"order": "parallel spins", "energy_meV_per_magnetic_atom": 0}, {"order": "spins opposed in 1/6 of the Np–Np pairs at 4.30 Å and 1/3 at 6.08 Å", "energy_meV_per_magnetic_atom": 3.3}, {"order": "spins opposed in 1/3 of the Np–Np pairs at 4.30 Å and 2/3 at 6.08 Å", "energy_meV_per_magnetic_atom": 6.6}, {"order": "spins opposed in 1/3 of the Np–Np pairs at 4.30 Å and half at 6.08 Å", "energy_meV_per_magnetic_atom": 8.4}, {"order": "spins opposed in all of the Np–Np pairs at 4.30 Å and none at 6.08 Å", "energy_meV_per_magnetic_atom": 21}]}, "structure": {"cell": {"a": 6.075, "b": 8.58, "c": 6.084}, "sites": [["K", "4c", 0.0008, 0.25, 0.4991], ["Np", "4a", 0, 0, 0], ["O", "4c", 0.499, 0.25, 0.5218], ["O", "8d", 0.2376, 0.5123, 0.7693]], "relaxed_in": "r²SCAN", "starting_structure": "a calculated one from the Open Quantum Materials Database"}, "ground_state": {"method": "r²SCAN", "program": "dft", "energy_above_hull_meV_per_atom": 18}, "notes_on_the_results": {"notes": ["By their coarse meshes of k-points, the list's energies can be several meV off.", "The pairs that O bridges at over 140° are Np–O–Np at 4.30 Å (173 to 174°).", "This is the lowest state found from 18 collinear starts. The list's distances and energies, per Np, are from rougher runs with fewer k-points, on the structure relaxed from parallel spins. With the two compared states relaxed and with the full k-points, the best other state of short period (spins opposed in 1/3 of the pairs at 4.30 Å and 2/3 at 6.08 Å) lies 6.1 meV per Np higher. An order that turns over less often, as with two layers up and two down, or unevenly, as with one spin in four, lies closer to parallel spins, at +3.1 meV per Np with the full k-points, but isn't counted as the best other state. The list leaves out further states, from +11.1 up."]}}